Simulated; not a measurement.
{"formula": "Ca2MnRuO6", "space_group": "C2/m", "property": "relaxed structure and formation energy", "method": {"name": "r²SCAN+U (U = 1.7 eV on Mn)", "program": "dft", "known_error": "On oxides and halides with a U in our tests, it missed measured formation enthalpies by 0.03 eV per atom and volumes by 1% on average. Its competing phases and elements may have used any of our builds. Put on one zero, their energies agreed within 0.13 meV per atom in nine of ten, but about one magnetic run in fifty ended in another state."}, "notes": ["A learned potential took the relaxation's first steps, and DFT finished it. No distortion of lower symmetry was looked for, except any that an order of spins or orbitals brings, so the crystal may be unstable against one.", "The hull is built from a list of measured and predicted phases of these elements, in the same method. Most of those were relaxed by a learned potential and then loosely by DFT, which in a few left the potential's cell as it was.", "The energies of the metals with a U, and of O₂, F₂ and Cl₂, each have a shift that is fitted to measured formation enthalpies.", "A label such as O1 counts that element's sites, in the structure's order.", "The formation energy is relative to fcc Ca, Mn's fitted energy, hcp Ru and O₂'s fitted energy.", "The calculation leaves out spin–orbit coupling, which is strong on Ru, and can change or remove the moments, and with them the order and any gap.", "r²SCAN+U can choose the wrong magnetic order, or give one to a crystal that really has none."], "caution": "Some of these results are doubtful; see the notes after them.", "values": {"formation_energy_eV_per_atom": -2.349, "energy_above_hull_meV_per_atom": 24, "band_gap_eV": 0.0, "states_at_fermi_level_per_eV_per_atom": 0.03, "unenhanced_sommerfeld_coefficient_mJ_per_K2_per_mol_of_atoms": 0.08, "density_g_per_cm3": 4.87, "volume_Å3_per_atom": 11.34, "magnetic_order": "ferrimagnetic", "kind_of_order_is_decided_in_this_method": true, "net_moment_μB_per_formula_unit": 1.0, "dimensions_of_bonding": 3, "is_polar": false, "nearest_neighbours_Å": {"Mn–O": 1.92, "Ru–O": 1.93, "Ca–O": 2.27}, "neighbours": {"Ca": "7 O (1 at 2.27, 4 at 2.40 and 2 at 2.74 Å) [5 more O at 3.08 to 3.12 Å]", "Mn": "6 O (4 at 1.92 and 2 at 2.15 Å) [MnO₆ octahedron, uneven bonds]", "Ru": "6 O (2 at 1.93 and 4 at 1.96 Å) [RuO₆ octahedron]", "O1": "1 Ru at 1.93 Å, 1 Mn at 2.15 Å and 3 Ca (1 at 2.27 and 2 at 2.74 Å)", "O2": "1 Mn at 1.92 Å, 1 Ru at 1.96 Å (Mn–O–Ru 155°) and 2 Ca at 2.40 Å"}, "shortest_distances_of_other_pairs_Å": {"Ca–Mn": 3.24, "Ca–Ru": 3.26, "Ca–Ca": 3.65, "Mn–Ru": 3.79}, "lowest_mixture_of_other_formulas": [{"formula": "Ca4Ru2O9", "space_group": "P2_1/c", "share_of_atoms": 0.3, "formation_energy_eV_per_atom": -2.449, "structure_is_by_analogy": true}, {"formula": "CaRuO3", "space_group": "Pnma", "share_of_atoms": 0.3, "formation_energy_eV_per_atom": -2.164, "structure_is_from": "the Materials Project"}, {"formula": "Ca2Mn3O8", "space_group": "C2/m", "share_of_atoms": 0.26, "formation_energy_eV_per_atom": -2.432, "structure_is_from": "the Materials Project"}, {"formula": "CaMn2O4", "space_group": "Pbcm", "share_of_atoms": 0.14, "formation_energy_eV_per_atom": -2.469}], "energy_above_that_mixture_meV_per_atom": 13}, "structure": {"cell": {"a": 9.511, "b": 5.342, "c": 5.369, "beta": 123.77}, "sites": [["Ca", "4i", 0.2514, 0, 0.7698], ["Mn", "2a", 0, 0, 0], ["Ru", "2d", 0, 0.5, 0.5], ["O", "4i", 0.2639, 0, 0.3588], ["O", "8j", 0.0529, 0.2474, 0.8048]], "relaxed_in": "r²SCAN+U (U = 1.7 eV on Mn)", "before_relaxation": {"source": "a calculated one from the Alexandria database", "space_group": "C2/m", "cell": {"a": 9.762, "b": 5.434, "c": 5.429, "beta": 123.68}, "sites": [["Ca", "4i", 0.25, 0, 0.7728], ["Mn", "2a", 0, 0, 0], ["Ru", "2d", 0, 0.5, 0.5], ["O", "4i", 0.2686, 0, 0.3676], ["O", "8j", 0.0589, 0.248, 0.8101]]}}, "notes_on_the_results": {"notes": ["The states at the Fermi level are averaged over about 0.1 eV. Its bands overlap so little that this average may be what gives it most of them, so they and the Sommerfeld coefficient are only rough.", "Through its 7 O, Ca shares edges with 4 Ca, 3 Mn and 3 Ru, and corners with 2 Ca, 1 Mn and 1 Ru. Through its 6 O, Mn shares edges with 6 Ca, and corners with 2 Ca and 6 Ru. Through its 6 O, Ru shares edges with 6 Ca, and corners with 2 Ca and 6 Mn.", "The crystal lies 24 meV per atom above another structure of this formula, one from the Materials Project in space group P2_1/c. That structure has a formation energy of −2.373 eV per atom and 11.1 Å³ per atom, and is listed with 20 atoms in its primitive cell. On its own mesh of k-points, that structure's gap is zero in r²SCAN+U (a full calculation may find another magnetic order, and a gap that differs by about 1 eV).", "Occupations of the d shells' natural orbitals, out of 1 for each spin, with U = 1.7 eV on Mn: Mn, majority 0.99 × 3, 0.94, 0.45 and minority 0.25, 0.16, 0.11, 0.08 × 2.", "The electrons with a U may settle in several states, and this is the lowest that a search found in this cell.", "It has no gap, as the valence and conduction bands overlap, by at least 0.06 eV.", "The crystal comes out as a metal with its U, which suits insulators: a U favours moments, and an order of charges or orbitals that would open a gap can be missed."]}, "run_times": {"relaxation_and_ground_state": ["The learned potential PET-OMat, first guess at the structure, which DFT may not use (10 atoms): 7 s on 4 vCPUs (Intel Xeon).", "r²SCAN+U single point, 9 runs (10 atoms, spin-polarised): from 12 s (48 k-points, light settings) to 20 s (120 k-points, light settings) on 4 vCPUs (Intel Xeon), summing to 2.5 min.", "r²SCAN+U single point, 10 runs (spin-polarised): from 12 s (20 atoms, 60 k-points, light settings) to 30 s (10 atoms, 7×7×7 k-mesh) on 16 vCPUs (Intel Xeon), summing to 3.2 min.", "r²SCAN+U search for the lowest filling of the orbitals, 2 runs (10 atoms, 3×3×3 k-mesh, spin-polarised, light settings): 10 to 20 s each on 4 vCPUs (Intel Xeon).", "r²SCAN+U relaxation, 4 runs (spin-polarised): from 15 s (10 atoms, 162 k-points, 6 steps) to 45 s (20 atoms, 81 k-points, 7 steps) on 16 vCPUs (Intel Xeon), summing to 1.8 min.", "r²SCAN+U single point with band energies, 4 runs (10 atoms, 9×9×9 k-mesh, spin-polarised): from 15 s (bands at 11 k-points) to 42 s (bands at 479 k-points) on 16 vCPUs (Intel Xeon), summing to 1.9 min.", "Together these used 2.0 vCPU-hours."]}}